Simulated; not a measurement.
{"formula": "BaCaMnTe3", "space_group": "Pnma", "property": "magnetic ground state among collinear orders", "method": {"name": "r²SCAN+rVV10", "program": "dft", "known_error": "On insulators without a U in our tests, it told rightly whether a magnet has a net moment or is an antiferromagnet in 124 of 135, missed measured ordered moments by 0.4 μB on average, and gave an order to 9 of 22 that really have none. Its competing phases and elements may have used any of our builds. Put on one zero, their energies agreed within 0.13 meV per atom in nine of ten, but about one magnetic run in fifty ended in another state."}, "notes": ["The moments are spins alone, and a site's is that within a sphere whose radius is about 0.4 of its atom's shortest bond.", "The values with spin–orbit coupling rest on a further run, with no atom moved and the spins started along c. All the others leave it out.", "Without a U, the gap in r²SCAN+rVV10 of a compound with moments on an open d shell can be several times too narrow."], "caution": "Some of these results are doubtful; see the notes after them.", "structure": {"cell": {"a": 9.483, "b": 4.467, "c": 18.892}, "sites": [["Ba", "4c", 0.2423, 0.25, 0.036], ["Ca", "4c", 0.068, 0.25, 0.7798], ["Mn", "4c", 0.1339, 0.25, 0.3602], ["Te", "4c", 0.0088, 0.25, 0.6031], ["Te", "4c", 0.1961, 0.25, 0.2227], ["Te", "4c", 0.3923, 0.25, 0.4158]], "relaxed_in": "r²SCAN+rVV10", "starting_structure": "a calculated one from the Open Quantum Materials Database"}, "values": {"magnetic_order": "antiferromagnetic", "kind_of_order_is_decided_in_this_method": true, "net_moment_μB_per_formula_unit": 0.0, "site_moments_μB": {"Mn": [4.23, -4.23]}, "with_spin_orbit": {"sizes_of_spin_moments_μB": {"Mn": 4.23}}, "without_it_on_the_same_k_points": {"sizes_of_spin_moments_μB": {"Mn": 4.23}}, "list_of_orders": [{"order": "the ground state's order (spins opposed in all of the Mn–Mn pairs at 4.49 Å, half at 6.27 Å and none at 6.32 Å)", "energy_meV_per_magnetic_atom": -47}, {"order": "spins opposed in all of the Mn–Mn pairs at 4.49 Å, half at 6.27 Å and half at 6.32 Å", "energy_meV_per_magnetic_atom": -46}, {"order": "spins opposed in all of the Mn–Mn pairs at 4.49 Å, half at 6.27 Å and all at 6.32 Å", "energy_meV_per_magnetic_atom": -45}, {"order": "spins opposed in none of the Mn–Mn pairs at 4.49 Å, all at 6.27 Å and all at 6.32 Å", "energy_meV_per_magnetic_atom": -13.8}, {"order": "parallel spins", "energy_meV_per_magnetic_atom": 0}]}, "ground_state": {"method": "r²SCAN+rVV10", "program": "dft", "energy_above_hull_meV_per_atom": 71}, "notes_on_the_results": {"notes": ["By their coarse meshes of k-points, the list's energies can be several meV off.", "Spins are opposed in all of the Mn–Mn pairs at 4.47 Å and in half at 6.27 Å. The spins form (010) layers 2.2 Å apart, two up and two down.", "This is the lowest state found from ten collinear starts. The list's distances and energies, per Mn, are from rougher runs with fewer k-points, on the structure relaxed from parallel spins. With the two compared states relaxed and with the full k-points, this state lies 48 meV per Mn below parallel spins. The list leaves out further states, from −8.0 up."]}}